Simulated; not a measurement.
{"formula": "Ag2Au6Sb", "space_group": "C2/m", "property": "Mössbauer parameters", "of": {"nucleus": "197Au"}, "method": {"name": "r²SCAN", "program": "dft", "known_error": "Those of linear gold(I) were 11 to 38% too small, and those of square-planar gold(III) up to 1.9 mm/s off, most of all where the measured one is near zero."}, "notes": ["Spin–orbit coupling is left out, which can move the gradients at and beside Au and Sb. In our tests it moved some heavy elements' by next to nothing, and Bi's in Bi₂Se₃ by over half."], "values": {"sites": {"Au1": {"isomer_shift_mm_per_s": null, "quadrupole_splitting_mm_per_s": 0.26, "Vzz_1e21_V_per_m2": 2.35, "asymmetry": 0.52, "Vzz_axis": "at 70° to its shortest bond (to Au)"}, "Au2": {"isomer_shift_mm_per_s": null, "quadrupole_splitting_mm_per_s": 0.25, "Vzz_1e21_V_per_m2": 2.26, "asymmetry": 0.36, "Vzz_axis": "at 72° to its shortest bond (to Au)"}}}, "structure": {"cell": {"a": 7.482, "b": 8.167, "c": 5.598, "beta": 99.83}, "sites": [["Ag", "4i", 0.3383, 0, 0.8373], ["Au", "4g", 0, 0.1707, 0], ["Au", "8j", 0.1657, 0.3329, 0.6698], ["Sb", "2c", 0, 0, 0.5]], "relaxed_in": "r²SCAN", "starting_structure": "a calculated one from the Alexandria database"}, "ground_state": {"method": "r²SCAN", "program": "dft", "energy_above_hull_meV_per_atom": 109, "magnetic_order": "none"}, "notes_on_the_results": {"notes": ["The parameters are for atoms at rest. Velocities are for the γ ray of 77.3 keV. The splitting has the sign of eQVzz, for the ground level's tabulated quadrupole moment Q of +547 mb (Stone, IAEA, INDC(NDS)-0833, 2021). A site's number counts its element's sites in the structure's order.", "At Au1 the isomer shift comes out as +0.58 mm/s.", "At Au2 the isomer shift comes out as +0.60 mm/s.", "By Löwdin's projections in the DFT code, Au1's d orbitals hold 9.77 electrons, and dxy + dx²−y² − (dxz + dyz)/2 − dz² is +0.01, with z along the axis of Vzz; Au2's d orbitals hold 9.77 electrons, and dxy + dx²−y² − (dxz + dyz)/2 − dz² is +0.01, with z along the axis of Vzz. These counts move charge from anions to cations, so they compare only between sites with like neighbours, and to about 0.03 electron. A positive imbalance makes Vzz more positive, but uneven p orbitals, which aren't counted, often outweigh it.", "The isomer shift is against a source in Pt, from the density at the nucleus by a straight line that is fitted to the measured shifts of 12 sites. It misses those by nearly a fifth of their range, so the shift isn't given as a value."]}, "run_times": {"this_property": ["r²SCAN single point with electric field gradients (9 atoms, 2,592 k-points): 98 s on 16 vCPUs (Intel Xeon).", "r²SCAN single point with electric field gradients on a coarser k-mesh as a check (9 atoms, 1,200 k-points): 46 s on 16 vCPUs (Intel Xeon).", "r²SCAN single point (9 atoms, 540 k-points): 14 s on 16 vCPUs (AMD EPYC).", "Together these used 42 vCPU-minutes."]}}